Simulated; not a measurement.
{"formula": "K2PdI2Br2", "space_group": "Pmm2", "property": "orbital make-up of the electronic states", "method": {"name": "r²SCAN+rVV10, with Löwdin's projections of the states", "program": "our DFT code", "known_error": "In our tests on 61 crystals, our DFT code and VASP agreed within 0.05 eV on a centre and 1 point on a share nine times in ten, but another choice of orbitals often changes a share by 10 to 60% of itself, and typically moves a centre by 0.1 eV, or by 0.3 for an early metal's d and 0.7 for a metal's p."}, "notes": ["Our DFT code projects the states on free atoms' orbitals, made orthogonal by Löwdin's method, and our own script averages over energy, so counts and shares are approximate.", "A shell's centre is the mean energy of the middle 80% of its filled states, over all its element's atoms, and its marks are the means around their 10% and 90% points. Its count includes its share of the bonds, so a formally empty shell has one too.", "Energies are from the valence-band top, and states are counted down to −12 eV, or −17 for K 3p, I 5p and Br 4p. A shell may have gaps between its marks, so its centre is a mean and needn't be a level. Weight in a distant band can pull a mark far out, and the centre too.", "The shares of the highest filled and the lowest empty state are means over any states that are degenerate with them. Those within 0.3 eV can differ, since a flatter band nearby can outweigh that state.", "The rest of the states lies in shells that aren't named, such as most elements' outer s, or in no orbital, as between the atoms. Most metals' empty p shells aren't projected on, so their neighbours' counts and shares take in part of that weight.", "These states are calculated without spin–orbit coupling, which would split Br 4p and I 5p."], "caution": "The crystal's structure or ground state is in some doubt; see the notes after the results.", "structure": {"cell": {"a": 4.352, "b": 7.659, "c": 7.651}, "sites": [["K", "1a", 0, 0, 0], ["K", "1b", 0, 0.5, 0.4362], ["Pd", "1c", 0.5, 0, 0.4678], ["I", "2h", 0.5, 0.2394, 0.7084], ["Br", "2h", 0.5, 0.2309, 0.237]], "relaxed_in": "r²SCAN+rVV10", "starting_structure": "a calculated one from the Open Quantum Materials Database"}, "values": {"filled_shells": {"K 3p": {"electrons_per_atom": 6.0, "centre_eV": -12.93, "lower_mark_eV": -13.0, "upper_mark_eV": -12.8}, "Pd 4d": {"electrons_per_atom": 9.1, "centre_eV": -1.78, "lower_mark_eV": -3.9, "upper_mark_eV": -0.5}, "I 5p": {"electrons_per_atom": 5.4, "centre_eV": -1.69, "lower_mark_eV": -3.5, "upper_mark_eV": -0.4}, "Br 4p": {"electrons_per_atom": 5.5, "centre_eV": -2.3, "lower_mark_eV": -3.9, "upper_mark_eV": -0.9}}, "shares_within_0.3_eV_of_the_valence_band_top_percent": {"I 5p": 61, "Pd 4d": 28, "Br 4p": 10, "the rest": 1}, "shares_within_0.3_eV_of_the_conduction_band_bottom_percent": {"Pd 4d": 41, "I 5p": 31, "Br 4p": 21, "the rest": 7}, "shares_of_the_highest_filled_state_percent": {"I 5p": 67, "Pd 4d": 28, "Br 4p": 5}, "shares_of_the_lowest_empty_state_percent": {"Pd 4d": 42, "I 5p": 29, "Br 4p": 21, "the rest": 8}}, "ground_state": {"method": "r²SCAN+rVV10", "program": "our DFT code", "energy_above_hull_meV_per_atom": 64, "magnetic_order": "none"}, "notes_on_the_results": {"notes": ["The highest energy at which K 3p holds most of the states is −12.80 eV, and the next band begins 0.60 eV above that.", "The remaining notes are on the crystal's structure and ground state.", "In our tests on compounds of Rh, Ir, Pd, Pt or Au with oxygen or a halogen, so narrow a gap in r²SCAN+rVV10 was typically 45 to 65% narrower than HSE06's, which may itself be too wide."]}, "run_times": {"this_property": ["Our DFT code, r²SCAN+rVV10 single point with density of states (7 atoms, 112 k-points, 832-point k-mesh for the density of states): 41 s on 16 vCPUs (Intel Xeon)."]}}